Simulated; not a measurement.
{"formula": "WMo8", "space_group": "I4/mmm", "property": "relaxed structure and formation energy", "method": {"name": "r²SCAN", "program": "dft", "known_error": "On alloys and other crystals with few anions or none in our tests, it missed measured formation enthalpies by 0.05 eV per atom and volumes by 1.5% on average. Its competing phases and elements may have used one too. Put on one zero, their energies agreed within 0.13 meV per atom in nine of ten, but about one magnetic run in fifty ended in another state."}, "notes": ["A learned potential took the relaxation's first steps, and DFT finished it. No distortion of lower symmetry was looked for, except any that an order of spins or orbitals brings, so the crystal may be unstable against one.", "The values with spin–orbit coupling rest on a further run, with no atom moved. All the others leave it out.", "The hull is built from a list of measured and predicted phases of these elements, in the same method. Most of those were relaxed by a learned potential and then loosely by DFT, which in a few left the potential's cell as it was.", "In our tests the cohesive energies of 22 transition metals missed by 0.4 eV per atom on average, and a compound carries its elements' errors in proportion.", "The states at the Fermi level are averaged over about 0.1 eV.", "A label such as Mo1 counts that element's sites, in the structure's order.", "The formation energy is relative to bcc W and bcc Mo.", "Our list of phases has no other structure of this formula, so none was compared."], "structure": {"cell": {"a": 9.459, "c": 3.152}, "sites": [["W", "2a", 0, 0, 0], ["Mo", "8h", 0.3333, 0.3333, 0], ["Mo", "8i", 0.3335, 0, 0]], "relaxed_in": "r²SCAN", "before_relaxation": {"source": "a calculated one from the Open Quantum Materials Database", "space_group": "I4/mmm", "cell": {"a": 9.487, "c": 3.166}, "sites": [["W", "2a", 0, 0, 0], ["Mo", "8h", 0.3333, 0.3333, 0], ["Mo", "8i", 0.3335, 0, 0]]}}, "values": {"formation_energy_eV_per_atom": 0.003, "energy_above_hull_meV_per_atom": 5, "cohesive_energy_eV_per_atom": 5.89, "band_gap_eV": 0.0, "states_at_fermi_level_per_eV_per_atom": 0.56, "unenhanced_sommerfeld_coefficient_mJ_per_K2_per_mol_of_atoms": 1.32, "density_g_per_cm3": 11.2, "volume_Å3_per_atom": 15.67, "magnetic_order": "none", "formation_energy_with_spin_orbit_eV_per_atom": 0.006, "band_gap_with_spin_orbit_eV": 0.0, "states_at_fermi_level_with_spin_orbit_per_eV_per_atom": 0.56, "dimensions_of_bonding": 3, "is_polar": false, "nearest_neighbours_Å": {"Mo–Mo": 2.73, "W–Mo": 2.73}, "neighbours": {"W": "12 Mo (8 at 2.73 and 4 at 3.15 Å) and 2 W at 3.15 Å", "Mo1": "12 Mo (6 at 2.73 and 6 at 3.15 Å) and 2 W at 2.73 Å", "Mo2": "13 Mo (8 at 2.73 and 5 at 3.15 Å) and 1 W at 3.15 Å"}, "lowest_mixture_of_other_formulas": [{"formula": "Mo", "share_of_atoms": 0.778}, {"formula": "WMo", "space_group": "Pm-3m", "share_of_atoms": 0.222, "formation_energy_eV_per_atom": -0.008, "structure_is_from": "OQMD"}], "energy_above_that_mixture_meV_per_atom": 5}, "notes_on_the_results": {"notes": ["The relaxed crystal is itself among the listed phases, one from OQMD.", "No lower state came from starting with parallel spins."]}, "run_times": {"relaxation_and_ground_state": ["The learned potential PET-MAD, first guess at the structure, which DFT may not use (9 atoms): 16 s on 4 vCPUs (Intel Xeon).", "r²SCAN single point, 5 runs (9 atoms): from 7 s (375 k-points, light settings) to 15 s (375 k-points, spin-polarised, light settings) on 4 vCPUs (AMD EPYC), summing to 53 s.", "r²SCAN relaxation (9 atoms, 375 k-points, 6 steps): 9 s on 16 vCPUs (AMD EPYC).", "r²SCAN single point with band energies (9 atoms, 375 k-points, bands at 159 k-points): 7 s on 16 vCPUs (AMD EPYC).", "r²SCAN single point with density of states (9 atoms, 135 k-points, 1,080-point k-mesh for the density of states): 14 s on 4 vCPUs (AMD EPYC).", "r²SCAN+SOC single point with density of states (9 atoms, 135 k-points, 1,080-point k-mesh for the density of states): 18 s on 16 vCPUs (AMD EPYC).", "Together these used 15 vCPU-minutes."]}}